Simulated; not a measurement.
{"property": "formation energy and charge levels of a defect in a 2D semiconductor or insulator", "host": "monolayer MoSSe (Janus 2H)", "formula": "MoSSe", "defect": "Sn on a site of Mo", "symbol": "Sn_Mo", "series": ["Atoms on a site of Mo, in monolayer MoSSe, with what is put in changing", "Monolayers with Sn on the site of a cation, with the host changing"], "method": "Plane-wave PAW DFT in our DFT code, on a free-standing monolayer that repeats only in its plane, with no symmetry and no vibrations. r²SCAN+rVV10 made 66 rough relaxations in a cell of 48 sites at one k-point, from different sites, remade bonds, random moves and net spins, and from the lowest neutral shapes among 120 relaxations in a learned potential. The search had no starts from the learned potential PET-MAD. In 3,051 other cases its starts gave a neutral form over 0.1 eV (4% of a typical gap) below the other first starts' in 1.0%, and such a form of another defect in 2.4%. That test covered only neutral states. r²SCAN+rVV10 relaxed the lowest few at each charge in the main cell of 108 sites at Γ, and HSE06, which has no dispersion here, relaxed the lowest few of those, and each charge's shape at the next. r²SCAN+rVV10 also tried HSE06's lowest. rev-vdW-DF2 relaxed only r²SCAN+rVV10's lowest, or failing that HSE06's. Each of these three functionals has its own lattice, which is held. Forces were brought under 0.025 eV/Å. The charges from −2 to +2 were tried. The screened hybrid is a single point on HSE06's structure. It is r²SCAN with a share of exact exchange that follows the sheet's calculated screening, from 6% at short range to 100% at long range. Spin–orbit coupling is only in the values that name it, which are single points with any moment along the normal. Each listed charge's lowest state in the main cell was tested by our DFT code's search for lower electronic states. A charged cell is corrected to a lone defect by our own form of the dielectric-slab correction (after Komsa and others, Phys. Rev. X 4, 031044), with r²SCAN+rVV10's static polarisabilities and the far atoms' potentials.", "lab_check_and_known_error": "This kind missed its lab check for levels, sites and ionisation energies, and passed it for the type of doping. The levels were measured by tunnelling in Mo and W dichalcogenides on substrates, while these sheets are free, and are themselves uncertain by 0.1 to 0.35 eV. With spin–orbit shifts added, HSE06's one-electron levels missed 21 measured depths by 0.30 eV on average (14% of the gap, against a mark of 10%), mostly by being shallower, and ordered 87% of clearly different pairs rightly. Its charge transition levels missed 12 by 0.29 eV (15%), the screened hybrid's by 0.27 (14%), and both ordered only 55% rightly. HSE06 had the measured type of doping in 24 of 26 cases, and the site, shape or spin in 10 of 14, some of them measured on thicker crystals, and two hosts' ionisation energies missed by 3% on average. Before doubtful measurements were set aside those were 25 of 29, 10 of 15 and, for three hosts, 6%. No formation energy was checked against a measurement. In r²SCAN+rVV10, and mostly in Mo and W dichalcogenides, a cell about twice as large moved formation energies and levels by 0.02 eV on average (under 1% of the mean energy or gap), though a shallow carrier's can move by 0.2. In that functional VASP repeated 49 formation energies to 0.02 eV on average (0.7% of their mean size), and 99 levels to under 0.01 eV (0.3% of the gap). In 59 cases from across this kind, a search with three times the starts found an HSE06 state that was over 0.1 eV lower (4% of a typical gap) at 10 of 195 charges, by up to 0.85 eV, though at none in a Mo or W dichalcogenide.", "definitions": "A defect counts as named while its guests stay near their sites and no other atom leaves its own by most of a bond. Other defects of the same atoms, such as swaps, weren't searched in full. Charge transition levels are thermodynamic, between the lowest shapes and spins found at each charge, and include the weakly screened energy of charging a sheet in vacuum. Of the band gaps, only the screened hybrid's and G₀W₀'s have that energy too, so a level just beyond another method's edge (a negative depth) can be inside a free sheet's gap. The screened hybrid's depths can be a few tenths of an eV too large, as its gap is mostly wider than G₀W₀'s and lacks spin–orbit coupling. A substrate or a dielectric would narrow the gap, and make donors and acceptors shallower. A carrier spreads over the cell if its mean weight on the outer half of the atoms is over 60% of that on all. A charge that is only such a carrier isn't counted, and a method that doesn't hold a charge has no value for its levels. A defect that is positive at mid-gap acts as a donor, and one that is negative as an acceptor, while a neutral one may still be a deep trap. There two charges are given where a level lies within 0.1 eV, and a neutral defect's spread carrier counts as given up. The screening length is 2π times the in-plane polarisability. One-electron levels are Kohn–Sham eigenvalues above that method's valence band, aligned by the far atoms with no charge correction. They're among the ten bands on either side of the last filled one, less those that spread over the cell. Without spin or spin–orbit coupling each holds two electrons. HSE06's solid reservoirs have r²SCAN+rVV10's cells, which are scaled to its own minimum unless they hold layers, chains or molecules. In a limit that is rich in one of the host's elements, the monolayer sets the other's, and no further compound is considered. A method in which the monolayer is unstable against its elements has no such limits. Heights count from the bent sheet, and nearest atoms are in Å from the defect's middle, with z along the normal. Moments are Hirshfeld's. A small v is a vacancy.", "notes": ["Sn_Mo(+1) has another spin within 0.05 eV in HSE06, so its spin is undecided.", "Sn_Mo(0) has another spin within 0.05 eV in HSE06, so its spin is undecided.", "In r²SCAN+rVV10 the level to the charge +2 lies well inside the valence band, and isn't listed.", "In HSE06 the charge -2 is stable over less than 0.15 eV, which is within the method's error."], "host_values": {"vacuum": "Energies count from the mean of the two faces' vacuum levels. In HSE06 that of the S face, at positive z, lies 0.78 eV above the Se face's.", "lattice_constants_Å": {"HSE06": [3.215], "r²SCAN+rVV10": [3.237], "rev-vdW-DF2": [3.236]}, "bonds_in_HSE06_Å": {"Mo–S": [2.4], "Mo–Se": [2.5]}, "band_gap_eV": {"HSE06": 2.1, "screened hybrid": 2.59, "r²SCAN+rVV10": 1.67, "rev-vdW-DF2": 1.61, "r²SCAN+rVV10 with spin–orbit coupling": 1.6, "G₀W₀ from r²SCAN, on HSE06's structure": 2.33}, "valence_band_from_the_vacuum_eV": {"HSE06": -6.07, "screened hybrid": -6.33, "r²SCAN+rVV10": -5.88, "rev-vdW-DF2": -5.86, "r²SCAN+rVV10 with spin–orbit coupling": -5.82}, "static_screening_length_in_r²SCAN+rVV10_Å": 46.3, "formation_energy_eV_per_formula_unit": {"HSE06": -2.58, "r²SCAN+rVV10": -2.38, "rev-vdW-DF2": -2.23}}, "formation_energy_when_neutral_eV": {"from α-Sn and bcc Mo": {"HSE06": 5.1, "r²SCAN+rVV10": 4.72, "rev-vdW-DF2": 4.8}}, "charge_with_the_Fermi_level_at_mid_gap": {"HSE06": "0", "screened hybrid": "0", "r²SCAN+rVV10": "0", "rev-vdW-DF2": "0 or -1"}, "charges_stable_within_the_gap": {"HSE06": [1, 0, -1, -2], "screened hybrid": [1, 0, -1, -2]}, "charge_transition_levels": [{"transition": "(+1/0)", "from_the_vacuum_eV": {"HSE06": -5.66, "screened hybrid": -5.66, "r²SCAN+rVV10": -5.68, "rev-vdW-DF2": -5.75, "r²SCAN+rVV10 with spin–orbit coupling": -5.68}, "above_the_valence_band_eV": {"HSE06": 0.4, "screened hybrid": 0.67, "r²SCAN+rVV10": 0.2, "rev-vdW-DF2": 0.11, "r²SCAN+rVV10 with spin–orbit coupling": 0.14}, "below_the_conduction_band_eV": {"HSE06": 1.7, "screened hybrid": 1.92, "r²SCAN+rVV10": 1.47, "rev-vdW-DF2": 1.5, "r²SCAN+rVV10 with spin–orbit coupling": 1.46}}, {"transition": "(0/-1)", "from_the_vacuum_eV": {"HSE06": -4.87, "screened hybrid": -4.87, "r²SCAN+rVV10": -4.9, "rev-vdW-DF2": -5.0, "r²SCAN+rVV10 with spin–orbit coupling": -4.9}, "above_the_valence_band_eV": {"HSE06": 1.2, "screened hybrid": 1.46, "r²SCAN+rVV10": 0.98, "rev-vdW-DF2": 0.87, "r²SCAN+rVV10 with spin–orbit coupling": 0.92}, "below_the_conduction_band_eV": {"HSE06": 0.91, "screened hybrid": 1.13, "r²SCAN+rVV10": 0.69, "rev-vdW-DF2": 0.75, "r²SCAN+rVV10 with spin–orbit coupling": 0.68}}, {"transition": "(-1/-2)", "from_the_vacuum_eV": {"HSE06": -4.07, "screened hybrid": -4.07, "r²SCAN+rVV10": -4.11, "rev-vdW-DF2": -4.17, "r²SCAN+rVV10 with spin–orbit coupling": -4.1}, "above_the_valence_band_eV": {"HSE06": 2.0, "screened hybrid": 2.26, "r²SCAN+rVV10": 1.77, "rev-vdW-DF2": 1.69, "r²SCAN+rVV10 with spin–orbit coupling": 1.71}, "below_the_conduction_band_eV": {"HSE06": 0.11, "screened hybrid": 0.33, "r²SCAN+rVV10": -0.11, "rev-vdW-DF2": -0.08, "r²SCAN+rVV10 with spin–orbit coupling": -0.12}}], "agreement_of_the_methods": "HSE06, r²SCAN+rVV10 and rev-vdW-DF2 agree on the sign of the formation energy from the elements, and span 0.38 eV, or 7% of the largest. HSE06, screened hybrid, r²SCAN+rVV10 and rev-vdW-DF2 agree on its charge at mid-gap, though a level lies close to there. From the vacuum, the 4 functionals' (+1/0) levels span 0.09 eV, or 4% of HSE06's gap. From the vacuum, the 4 functionals' (0/-1) levels span 0.13 eV, or 6% of HSE06's gap. From the vacuum, the 4 functionals' (-1/-2) levels span 0.10 eV, or 5% of HSE06's gap.", "states": [{"charge": 1, "method": "HSE06", "net_spin_μB": 3, "structure": "One Sn lies 0.20 Å along the normal from a site of Mo, with 3 S at 2.50 Å, 3 Se at 2.71 Å and 6 Mo at 3.36 Å.", "largest_moments_μB": ["Mo 0.42", "Mo 0.42", "Mo 0.42", "Mo 0.42", "Mo 0.42", "Mo 0.42", "Sn 0.10"], "Bader_charges_e": ["Sn +1.50"], "one_electron_levels_in_the_gap_eV": {"HSE06": ["1.60: up, empty, 73% on Mo, 14% on Se, 13% on S", "1.91: up, empty, 37% on Mo, 30% on Se, 22% on S, 11% on Sn", "2.04 (×2): up, empty, 58% on Mo, 24% on Se, 17% on S", "1.06 (×2): down, empty, 63% on Mo, 17% on S, 17% on Se", "1.12: down, empty, 70% on Mo, 13% on S, 11% on Se, 6% on Sn", "2.05: down, empty, 38% on Mo, 31% on Se, 22% on S, 9% on Sn"], "r²SCAN+rVV10 with spin–orbit coupling": ["0.05: filled", "0.54: empty", "0.59 (×2): empty", "1.18: empty", "1.42: empty", "1.54 (×2): empty", "1.59: empty"]}, "charge_correction_eV": 0.73, "nearest_atoms": ["Sn 0.00 0.00 0.35", "S 0.00 2.08 1.73", "S 1.80 -1.04 1.73", "S -1.80 -1.04 1.74", "Se 1.71 -0.99 -1.50", "Se 0.00 1.97 -1.50", "Se -1.71 -0.99 -1.50", "Mo 1.70 -2.89 0.15", "Mo 3.36 -0.03 0.15", "Mo 1.65 2.92 0.15", "Mo -1.65 2.92 0.15", "Mo -1.70 -2.89 0.15", "Mo -3.35 -0.03 0.15"], "next_states_found": [{"higher_by_eV": {"HSE06": 0.03}, "net_spin_μB": 1, "structure": "One Sn lies 0.20 Å along the normal from a site of Mo, with 3 S at 2.50 Å, 3 Se at 2.70 Å and 6 Mo at 3.36 Å. Its moments are opposed (a broken-symmetry state), so this isn't a true gap between multiplets."}]}, {"charge": 0, "method": "HSE06", "net_spin_μB": 2, "structure": "One Sn lies 0.19 Å along the normal and 0.05 Å sideways from a site of Mo, with 3 S at 2.48 (×2) and 2.53 Å, 3 Se at 2.67 (×2) and 2.75 Å and 6 Mo at 3.30 (×2), 3.35 (×2) and 3.41 (×2) Å.", "largest_moments_μB": ["Mo 0.45", "Mo 0.45", "Mo 0.42", "Mo 0.41", "Sn 0.07", "Mo 0.06", "Mo 0.06"], "Bader_charges_e": ["Sn +1.52"], "one_electron_levels_in_the_gap_eV": {"HSE06": ["0.05: up, filled, 68% on Mo, 15% on Se, 14% on S", "0.14: up, filled, 66% on Mo, 19% on Se, 13% on S", "0.39: up, filled, 66% on Mo, 16% on Se, 15% on S", "1.74: up, empty, 70% on Mo, 16% on Se, 13% on S", "2.02: up, empty, 43% on Mo, 28% on Se, 20% on S, 9% on Sn", "0.41: down, filled, 65% on Mo, 18% on Se, 15% on S", "1.21 (×2): down, empty, 66% on Mo, 16% on S, 15% on Se"], "r²SCAN+rVV10 with spin–orbit coupling": ["0.01: filled", "0.10: filled", "0.35 (×2): filled", "0.68: empty", "0.72: empty", "1.32: empty", "1.53: empty"]}, "nearest_atoms": ["Sn 0.00 0.00 0.33", "S 1.79 -0.99 1.73", "S -1.78 -0.99 1.73", "Se 1.70 -0.94 -1.51", "Se -1.69 -0.94 -1.51", "S 0.00 2.12 1.70", "Se 0.00 2.05 -1.51", "Mo 1.64 -2.86 0.14", "Mo -1.64 -2.86 0.15", "Mo -3.35 0.00 0.15", "Mo 3.35 0.00 0.15", "Mo -1.64 2.99 0.14", "Mo 1.64 2.99 0.14"], "next_states_found": [{"higher_by_eV": {"HSE06": 0.02}, "net_spin_μB": 0, "structure": "One Sn lies 0.18 Å along the normal and 0.05 Å sideways from a site of Mo, with 3 S at 2.48 (×2) and 2.53 Å, 3 Se at 2.67 (×2) and 2.75 Å and 6 Mo at 3.29 (×2), 3.35 (×2) and 3.42 (×2) Å. Its moments are opposed (a broken-symmetry state), so this isn't a true gap between multiplets."}]}, {"charge": -1, "method": "HSE06", "net_spin_μB": 1, "structure": "One Sn lies 0.17 Å along the normal from a site of Mo, with 3 S at 2.46 and 2.50 (×2) Å, 3 Se at 2.64 and 2.71 (×2) Å and 6 Mo at 3.31 (×2), 3.36 (×2) and 3.39 (×2) Å.", "largest_moments_μB": ["Mo 0.46", "Mo 0.46", "Mo -0.08", "Mo -0.08", "Mo 0.07", "Mo 0.05", "Mo 0.05"], "Bader_charges_e": ["Sn +1.54"], "one_electron_levels_in_the_gap_eV": {"HSE06": ["0.20: up, filled, 65% on Mo, 19% on Se, 13% on S", "0.51: up, filled, 64% on Mo, 18% on Se, 15% on S", "0.54: up, filled, 67% on Mo, 15% on Se, 14% on S", "1.91: up, empty, 66% on Mo, 18% on Se, 15% on S", "0.50: down, filled, 63% on Mo, 20% on Se, 15% on S", "0.56: down, filled, 67% on Mo, 15% on Se, 14% on S", "1.34: down, empty, 66% on Mo, 16% on Se, 15% on S"], "r²SCAN+rVV10 with spin–orbit coupling": ["0.17: filled", "0.45 (×2): filled", "0.51 (×2): filled", "0.82: empty", "1.48: empty"]}, "charge_correction_eV": 0.74, "nearest_atoms": ["Sn 0.00 0.00 0.30", "S 1.74 -1.01 1.71", "S -0.01 2.08 1.69", "S -1.81 -1.03 1.69", "Se 1.65 -0.96 -1.52", "Se -1.74 -0.99 -1.52", "Se -0.02 2.00 -1.52", "Mo 3.31 0.02 0.14", "Mo 1.63 -2.88 0.14", "Mo 1.66 2.91 0.13", "Mo -1.69 -2.90 0.13", "Mo -3.38 -0.06 0.14", "Mo -1.64 2.96 0.14"]}, {"charge": -2, "method": "HSE06", "net_spin_μB": 0, "structure": "One Sn lies 0.14 Å along the normal from a site of Mo, with 3 S at 2.49 Å, 3 Se at 2.67 Å and 6 Mo at 3.35 Å.", "Bader_charges_e": ["Sn +1.57"], "one_electron_levels_in_the_gap_eV": {"HSE06": ["0.66 (×2): filled, 66% on Mo, 16% on Se, 14% on S", "0.67: filled, 62% on Mo, 20% on Se, 15% on S"], "r²SCAN+rVV10 with spin–orbit coupling": ["0.59 (×4): filled", "0.64 (×2): filled"]}, "charge_correction_eV": 2.95, "nearest_atoms": ["Sn 0.00 0.00 0.27", "S 1.77 -1.02 1.68", "S -1.78 -1.02 1.68", "S 0.00 2.05 1.68", "Se 0.00 1.98 -1.53", "Se -1.71 -0.98 -1.53", "Se 1.71 -0.98 -1.53", "Mo -1.68 -2.90 0.13", "Mo 1.68 -2.90 0.13", "Mo 1.67 2.91 0.13", "Mo -1.67 2.91 0.13", "Mo 3.35 0.00 0.13", "Mo -3.35 -0.01 0.13"]}], "run_times": ["r²SCAN+rVV10 single point in our DFT code (48 atoms): 18 s on 4 vCPUs (AMD EPYC).", "r²SCAN+rVV10 rough relaxations of the search, up to eight in turn, in our DFT code, 16 runs (48 atoms): 46 to 1,295 s each on 4 vCPUs (AMD EPYC 9755).", "relaxations with a learned potential, and not DFT (48 atoms): 5 s on one shared H100.", "r²SCAN+rVV10 single point in our DFT code, 6 runs (108 atoms): 32 to 190 s each on 16 vCPUs (AMD EPYC, AMD EPYC 9755).", "r²SCAN+rVV10 relaxation in our DFT code, 8 runs (108 atoms): 97 to 232 s each on 16 vCPUs (AMD EPYC 9755, Intel Xeon 6975P-C).", "HSE06 single point in our DFT code (108 atoms): 18 s on one H200.", "HSE06 relaxation in our DFT code, 7 runs (108 atoms): 13 to 29 s each on one H100.", "HSE06 search for a lower electronic state in our DFT code, 4 runs (108 atoms): 35 to 60 s each on one H100.", "r²SCAN+rVV10 search for a lower electronic state in our DFT code, 5 runs (108 atoms): 435 to 2,138 s each on 16 vCPUs (AMD EPYC 9755).", "screened hybrid single point in our DFT code (108 atoms): 24 s on one H200.", "screened hybrid single point with a search for a lower electronic state in our DFT code, 4 runs (108 atoms): 41 to 118 s each on one H100.", "rev-vdW-DF2 single point in our DFT code (108 atoms): 30 s on 16 vCPUs (AMD EPYC).", "rev-vdW-DF2 relaxation with a search for a lower electronic state in our DFT code, 4 runs (108 atoms): 91 to 406 s each on 16 vCPUs (AMD EPYC 9755).", "r²SCAN+rVV10 spin–orbit single point in our DFT code (108 atoms): 14 s on one H200.", "r²SCAN+rVV10 spin–orbit single point with a search for a lower electronic state in our DFT code, 4 runs (108 atoms): 19 to 40 s each on one H100."]}